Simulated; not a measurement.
{"formula": "Y3Rh2IrSn3", "space_group": "P-62m", "property": "electric field gradients and quadrupole couplings", "method": {"name": "r²SCAN", "program": "dft", "known_error": "These runs use's own PAW data, which differ from the ground state's."}, "notes": ["The gradients are for atoms at rest. Vzz is the tensor's principal value of largest size. A coupling is the size of eQVzz/h, for the isotope's tabulated quadrupole moment Q (Stone, IAEA, INDC(NDS)-0833, 2021).", "Spin–orbit coupling is left out, which can move the gradients at and beside Ir and Sn. In our tests it moved some heavy elements' by next to nothing, and Bi's in Bi₂Se₃ by over half."], "caution": "Some of these results are doubtful; see the notes after them.", "values": {"sites": {"Y": {"Vzz_1e21_V_per_m2": -1.72, "asymmetry": 0.43}, "Rh": {"Vzz_1e21_V_per_m2": 15.6, "asymmetry": 0.0}, "Ir": {"Vzz_1e21_V_per_m2": 6.91, "asymmetry": 0.0, "Vzz_axis": "along c", "isotope": "191Ir", "quadrupole_coupling_size_MHz": 136, "highest_NQR_line_MHz": 68.1}, "Sn": {"Vzz_1e21_V_per_m2": 3.24, "asymmetry": 0.43}}}, "structure": {"cell": {"a": 7.416, "c": 3.987}, "sites": [["Y", "3f", 0.4047, 0, 0], ["Rh", "2d", "1/3", "2/3", 0.5], ["Ir", "1a", 0, 0, 0], ["Sn", "3g", 0.742, 0, 0.5]], "relaxed_in": "r²SCAN", "starting_structure": "a calculated one from the Open Quantum Materials Database"}, "ground_state": {"method": "r²SCAN", "program": "dft", "energy_above_hull_meV_per_atom": 14, "magnetic_order": "none"}, "notes_on_the_results": {"notes": ["By Löwdin's projections in the DFT code, Ir's d orbitals hold 8.16 electrons, and dxy + dx²−y² − (dxz + dyz)/2 − dz² is +0.10, with z along the axis of Vzz. These counts move charge from anions to cations, so they compare only between sites with like neighbours, and to about 0.03 electron. A positive imbalance makes Vzz more positive, but uneven p orbitals, which aren't counted, often outweigh it.", "The gradient at Ir is less sure than the known error says.", "At Y, Rh and Sn, a coarser mesh of k-points may change the gradient by up to a quarter, or by 0.04 × 10²¹ V/m² where it is small."]}, "run_times": {"this_property": ["r²SCAN single point with electric field gradients (9 atoms, 2,541 k-points): 3.4 min on 4 vCPUs (Intel Xeon).", "r²SCAN single point with electric field gradients on a coarser k-mesh as a check (9 atoms, 1,296 k-points): 1.7 min on 4 vCPUs (Intel Xeon).", "r²SCAN single point (9 atoms, 637 k-points): 45 s on 4 vCPUs (AMD EPYC).", "Together these used 23 vCPU-minutes."]}}